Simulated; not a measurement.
{"formula": "U2CoC2H", "space_group": "Immm", "property": "magnetic ground state among collinear orders", "method": {"name": "r²SCAN", "program": "dft", "known_error": "On compounds of Ce, Yb and the actinides in our tests, it told rightly whether a magnet has a net moment or is an antiferromagnet in 29 of 41, and gave moments to 30 of 43 that have no magnetic order. Its competing phases and elements may have used any of our builds. Put on one zero, their energies agreed within 0.13 meV per atom in nine of ten, but about one magnetic run in fifty ended in another state."}, "notes": ["The moments are spins alone, and a site's is that within a sphere whose radius is about 0.4 of its atom's shortest bond.", "The values with spin–orbit coupling rest on a further run, with no atom moved and the spins started along c. All the others leave it out. A small change in an actinide's spin doesn't show that the coupling matters little.", "The polarisation is averaged over about 0.1 eV.", "Moments that are too large can reverse the polarisation's sign, as they do in iron.", "A partly filled 5f shell has several states in r²SCAN, and a calculation can end in one that is up to 0.1 eV per atom above the lowest, with another gap and another ranking of the magnetic orders. In our tests, r²SCAN's volumes for metals with moments on uranium ran from 4% too small to 7% too large.", "The moments on uranium are the spins alone, without the orbital moment, which opposes the spin and is usually as large or larger. The real moments on uranium, and their order, may be quite different, and in many such metals they vanish.", "In our tests r²SCAN made most magnetic metals' net moments too large, a few by over half. A weak moment can be several times too large, and even a large one may not be real.", "DFT can miss strong correlation in the 5f bands of uranium, so the real states at the Fermi level may be quite different."], "caution": "Some of these results are doubtful; see the notes after them.", "values": {"magnetic_order": "ferrimagnetic", "kind_of_order_is_decided_in_this_method": true, "net_moment_μB_per_formula_unit": 2.38, "magnetisation_T": 0.37, "site_moments_μB": {"U": 1.29, "Co": -1.05, "C": -0.1}, "spin_polarisation_at_fermi_level_percent": 67, "with_spin_orbit": {"sizes_of_spin_moments_μB": {"U": 1.16, "Co": 0.99}, "net_spin_moment_μB_per_formula_unit": 2.13}, "without_it_on_the_same_k_points": {"sizes_of_spin_moments_μB": {"U": 1.29, "Co": 1.06}, "net_spin_moment_μB_per_formula_unit": 2.34}, "list_of_orders": [{"order": "the ground state's order (spins opposed in all of the Co–U pairs at 3.04 Å, none of the U–U pairs at 3.57 Å and all of the Co–U pairs at 4.25 Å)", "energy_meV_per_magnetic_atom": 0}, {"order": "spins opposed in all of the Co–U pairs at 3.04 Å, all of the U–U pairs at 3.57 Å and none of the Co–U pairs at 4.25 Å", "energy_meV_per_magnetic_atom": 3.2}, {"order": "spins opposed in half of the Co–U pairs at 3.04 Å, half of the U–U pairs at 3.57 Å and all of the Co–U pairs at 4.25 Å", "energy_meV_per_magnetic_atom": 11.4}]}, "structure": {"cell": {"a": 3.517, "b": 3.587, "c": 11.907}, "sites": [["U", "4i", 0, 0, 0.3562], ["Co", "2a", 0, 0, 0], ["C", "4i", 0, 0, 0.1649], ["H", "2d", 0.5, 0, 0.5]], "relaxed_in": "r²SCAN", "starting_structure": "a calculated one, made by putting other elements into a structure from the Materials Project or the Crystallography Open Database and relaxing it with the learned potential PET-OMat"}, "ground_state": {"method": "r²SCAN", "program": "dft", "energy_above_hull_meV_per_atom": 0}, "notes_on_the_results": {"notes": ["By their coarse meshes of k-points, the list's energies can be several meV off.", "Spins are opposed in all of the Co–U pairs at 3.04 Å and in none of the U–U pairs at 3.42 Å.", "This is the lowest state found from 12 collinear starts. The list's distances and energies, per U or Co atom, are from rougher runs with fewer k-points, on the structure relaxed from parallel spins. Some spins of a parallel start turned over by themselves, so there is no relaxed parallel state to compare with. The list leaves out further states, from +22 up.", "Spin–orbit coupling takes the ground state's density of states at the Fermi level from 0.79 to 0.97 per eV per atom. So large a change may come from a sharp peak, and is then unreliable."]}}